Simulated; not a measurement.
{"formula": "K3NaSn3Se8", "space_group": "P4/nbm", "property": "an insulator's optical gap, which is its quasiparticle gap less the exciton's binding", "method": {"name": "G₀W₀ with the Bethe–Salpeter equation, starting from the crystal as relaxed in r²SCAN+rVV10", "program": "dft", "as_run": ["Optical gap by G₀W₀ and the Bethe–Salpeter equation, in the DFT code, from r²SCAN's states on its structure from r²SCAN+rVV10. Spin–orbit coupling, phonons and the ions' screening are left out."], "by_quantity": ["optical gap: G₀W₀ and the Bethe–Salpeter equation, for the lowest exciton, which may be dark or indirect"], "in_general": "The lowest singlet exciton's binding energy is taken off G₀W₀'s gap from r²SCAN, which copper can make 1 eV too low. Spin–orbit coupling, phonons and the ions' screening are left out. The result missed 45 measured optical gaps above 3 eV by 0.4 eV on average, against HSE06's 0.8. It was 0.3 eV too high in d⁰ and f⁰ oxides under 5 eV, probably partly because our basis is incomplete, and averaged 0.3 too low above 5 eV. The DFT code calculates the quasiparticle levels and solves the equation. Our own scripts extrapolate both in k-points and basis, subtract the binding from the gap, and use the Wannier–Mott formula for an exciton that is too wide.", "caveats": ["No parameter was fitted to measurement, but r²SCAN is G₀W₀'s usual start here because it came nearest to measured gaps in tests, which may have included this crystal."]}, "notes": ["Optical gap by G₀W₀ and the Bethe–Salpeter equation, in the DFT code, from r²SCAN's states on its structure from r²SCAN+rVV10. Spin–orbit coupling, phonons and the ions' screening are left out."], "caution": "Some of these results are doubtful; see the notes after them.", "values": {"optical_gap_by_G₀W₀_and_the_Bethe–Salpeter_equation_in_eV": 2.66, "energy_of_the_lowest_direct_exciton_by_G₀W₀_and_the_Bethe–Salpeter_equation_in_eV": 2.67, "excess_of_the_least_direct_gap_over_the_band_gap_by_G₀W₀_before_the_exciton_in_eV": 0, "binding_energy_of_the_exciton_that_the_optical_gap_counts_in_eV": 0.28, "band_gap_by_G₀W₀_before_the_exciton_in_eV": 2.94, "is_found_to_have_a_dark_or_weak_lowest_exciton_with_no_bright_line_within_0.4_eV_(counted_as_no_if_its_brightness_isn't_calculated)": false}, "structure": {"origin_choice": 2, "cell": {"a": 8.1, "c": 13.712}, "sites": [["K", "2a", 0.25, 0.25, 0], ["K", "4g", 0.25, 0.25, 0.2743], ["Na", "2c", 0.75, 0.25, 0], ["Sn", "2d", 0.75, 0.25, 0.5], ["Sn", "4h", 0.75, 0.25, 0.2445], ["Se", "8m", 0.0671, 0.9329, 0.145], ["Se", "8m", 0.0837, 0.9163, 0.6232]], "relaxed_in": "r²SCAN+rVV10", "starting_structure": "a measured one from the Crystallography Open Database"}, "notes_on_the_results": {"notes": ["Band gap by G₀W₀: 2.94 eV, direct, at Γ. Other k-points, in another valley or along a flat band, lie so near an edge in energy that whether the gap is direct is too close to tell. Taken at face value, the valence band is about as high at a point near k = (0.2, 0.2, 0.33) as at Γ. Here k is in the reciprocal axes of the conventional cell.", "On r²SCAN's bands, all moved by one shift, the equation binds the lowest singlet exciton by 0.30 eV below the least direct gap, with an electronic permittivity of 4.69 in the random-phase approximation, after numerical corrections to the 0.35 and 0.32 eV that meshes of 18 and 32 k-points give. On G₀W₀'s own levels, by a run on a coarse mesh, that becomes 0.28 eV.", "The lowest singlet is dark, with an oscillator strength under 0.0001 per nm³. It sets the optical gap all the same, since it can still absorb a little, by itself or with a phonon. The first bright line lies about 49 meV above it.", "Optical gap: 2.66 eV, with a numerical error of about 0.06 eV.", "Spin–orbit coupling narrows r²SCAN's gap by 0.08 eV, which isn't included."], "on_the_method": {"uncertainty_of_the_calculation": {"optical gap": "0.06 eV"}}}, "run_times": {"this_calculation": ["G₀W₀@r²SCAN quasiparticle energies with their ground state, 2 runs (30 atoms): 50 s (1 k-point, 2,428 bands, 105 eV screening cutoff) and 85 s (4 k-points, 2,249 bands, 100 eV screening cutoff) on 16 vCPUs (Intel Xeon).", "G₀W₀@r²SCAN quasiparticle energies with their ground state, 3 runs (30 atoms): from 73 s (8 k-points, 2,249 bands, 100 eV screening cutoff) to 5.0 min (1 k-point, 8,794 bands, 260 eV screening cutoff) on 60 vCPUs, summing to 8.1 min.", "G₀W₀@r²SCAN quasiparticle energies with their ground state (30 atoms, 1 k-point, 2,249 bands, 100 eV screening cutoff): 92 s on 4 vCPUs (Intel Xeon).", "r²SCAN+rVV10 single point with band energies (30 atoms, 18 k-points, bands at 1 k-point): 26 s on 4 vCPUs (Intel Xeon).", "r²SCAN single point (30 atoms, 18 k-points): 52 s on 4 vCPUs (Intel Xeon).", "r²SCAN single point (30 atoms, 75 k-points): 21 s on 16 vCPUs (Intel Xeon).", "r²SCAN single point with band energies, 4 runs (30 atoms): from 20 s (75 k-points, bands at 6 k-points) to 75 s (75 k-points, bands at 53 k-points) on 16 vCPUs (Intel Xeon), summing to 3.7 min.", "r²SCAN DFPT permittivity and Born charges with their ground state (30 atoms, 36 k-points, 144-point k-mesh for the field's response in a reduced basis): 12 min on 16 vCPUs (AMD EPYC).", "BSE@r²SCAN singlet and triplet excitons with their ground state and RPA screening, 4 runs (30 atoms, 21 valence and 6 conduction bands, 722 empty bands in the screening, 50 eV screening cutoff): from 3.9 min (8 k-points) to 24 min (32 k-points) on 16 vCPUs (Intel Xeon), summing to 52 min.", "BSE@r²SCAN singlet and triplet excitons with their ground state and RPA screening (30 atoms, 8 k-points, 48 valence and 47 conduction bands, 2,357 empty bands in the screening, 110 eV screening cutoff): 9.4 min on 32 vCPUs (AMD EPYC).", "BSE@G₀W₀@r²SCAN singlet exciton with its quasiparticle energies and ground state (30 atoms, 18 k-points, 21 valence and 6 conduction bands, 2,043 empty bands in the screening, 100 eV screening cutoff): 2.2 h on 16 vCPUs (Intel Xeon).", "r²SCAN+SOC single point with band energies (30 atoms, 18 k-points, with a search for the band edges over many further k-points): 67 s on 16 vCPUs (Intel Xeon).", "Together these used 68 vCPU-hours."]}}